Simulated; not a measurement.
{"formula": "TeSO4", "space_group": "Ima2", "property": "quasiparticle band gap", "method": {"name": "G₀W₀ from r²SCAN, without phonons or spin–orbit coupling, but for the values that name the coupling", "program": "dft", "known_error": "In our tests on 25 oxides such as SnO₂, CaO and LaAlO₃, G₀W₀ from r²SCAN missed 12 measured band gaps by 0.4 eV on average, either way, and lay 0.3 above 13 edges of absorption."}, "notes": ["For the gap with spin–orbit coupling, each band edge is moved as the coupling moves it in r²SCAN.", "Excitons absorb light below this gap: by some tens of meV in a covalent semiconductor, by up to several tenths of an eV in an oxide, and by 1 to 4 eV where molecular ions or separate groups, such as NO₂⁻ or VO₄³⁻, hold them.", "The DFT code gives the quasiparticle levels, and our own scripts extrapolate them in plane waves and k-points and interpolate them onto a denser mesh of k-points.", "Coordinates of k are in the reciprocal axes of the conventional cell."], "values": {"band_gap_eV": 5.15, "gap_type": "indirect", "valence_top_at": "zone-boundary point k = (0, 0.5, 0.5)", "conduction_bottom_at": "near k = (0.5, 0.4, 0.32)", "least_direct_gap_eV": 5.4, "least_direct_gap_at": "near k = (0.41, 0.62, 0.38)", "numerical_error_eV": 0.07, "quasiparticle_weight_at_valence_top": 0.78, "quasiparticle_weight_at_conduction_bottom": 0.81, "gap_between_the_same_states_in_r²SCAN_eV": 3.52, "gap_between_the_same_states_with_bare_exchange_eV": 11.4, "band_gap_with_spin_orbit_eV": 4.95, "conduction_bottom_with_spin_orbit_at": "near k = (0.5, 0.5, 0.31)", "least_direct_gap_with_spin_orbit_eV": 5.17}, "structure": {"cell": {"a": 6.582, "b": 12.259, "c": 4.478}, "sites": [["Te", "4b", 0.25, 0.1373, 0], ["S", "4b", 0.25, 0.6253, 0.2722], ["O", "4b", 0.25, 0.2012, 0.6138], ["O", "4b", 0.25, 0.5056, 0.1798], ["O", "8c", 0.072, 0.636, 0.5011]], "relaxed_in": "r²SCAN", "starting_structure": "a guess, made by putting other elements into another crystal's structure, and relaxing or resizing it with learned potentials"}, "ground_state": {"method": "r²SCAN", "program": "dft", "energy_above_hull_meV_per_atom": 92, "band_gap_eV": 3.52, "band_gap_with_spin_orbit_eV": 3.32, "magnetic_order": "none"}, "notes_on_the_results": {"notes": ["On 32 k-points, with the screening and the empty bands cut off at 100 eV, G₀W₀'s gap is an unconverged 4.88 eV. Extrapolating the mesh, from 16 and 32 points, changes that by −0.01 eV. Extrapolating the basis, by runs with harder PAW files and cutoffs of up to 260 eV on a coarser mesh, and by a remainder that is fitted to higher cutoffs in small cells, changes it by +0.28 eV. An edge lies between the mesh's points, where the correction is interpolated. The numerical error is about ±0.07 eV, mostly from the basis."]}, "run_times": {"this_property": ["G₀W₀@r²SCAN quasiparticle energies with their ground state, 5 runs (12 atoms): from 10 s (4 k-points, 456 bands, 100 eV screening cutoff) to 39 s (32 k-points, 456 bands, 100 eV screening cutoff) on 4 vCPUs (AMD EPYC), summing to 1.8 min.", "G₀W₀@r²SCAN quasiparticle energies with their ground state (12 atoms, 4 k-points, 1,766 bands, 260 eV screening cutoff): 29 s on 16 vCPUs (AMD EPYC).", "r²SCAN single point with band energies, 2 runs (12 atoms, 48 k-points): 7 s (bands at 5 k-points) and 7 s (bands at 1 k-point) on 4 vCPUs (AMD EPYC).", "r²SCAN+SOC single point with band energies (12 atoms, 48 k-points, with a search for the band edges over many further k-points): 25 s on 16 vCPUs (AMD EPYC).", "Together these used 23 vCPU-minutes."]}}